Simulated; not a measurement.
{"material": "amorphous SiO₂/largely crystalline HfO₂ with an oxide layer of 75% V and 25% Ta", "family": "dipole layers between amorphous silica and largely crystalline hafnia", "design": {"dopant": "Ta", "codopant": "V", "share": 75}, "added_cations_1e14_per_cm2": {"Ta": 1.81, "V": 5.44}, "method": "Learned potentials made this structure. NEP89 quenched the two films, and PET-MAD relaxed them, and then, with every mass set to 25 u, melted the middle of the stack at 5000 K, held it at 3200 K for 4.5 ps, cooled it to 1400 K in 9 ps and then to 100 K, and relaxed it. r²SCAN at 500 eV (PAW, Γ point, dipole correction) then relaxed it for up to 12 steps, towards 0.12 eV/Å. Atoms tagged 0 stayed where the potentials put them, and those tagged 2 moved as one body. The undoped stacks' and crystalline oxides' values were calculated beforehand in the DFT code, with the same PAW files. A threshold shift is the vacuum step of a blank, which is the same stack with a layer of HfO₂, less this stack's.", "check_against_measurements": "This method missed its check: for six elements, differences between mean shifts were 0.32 V off, where 0.25 was allowed and predicting no change gives 0.44. That supports a large change's direction, and not its size. The other quantities are unchecked. No measured shift was compared for V.", "limits": "There is no silicon channel, gate metal or fixed charge, and the layer was put at the interface by hand. The potentials have no explicit long-range electrostatics. PET-MAD's energies favour large dipoles more than r²SCAN's do, so it probably exaggerates differences between layers. The slab's free faces can set its gap. The melt's height is fixed by an assumed volume for each oxide, which the added thickness mostly repeats.", "note": "This is one small glass. Its step scatters from glass to glass by 0.6 to 1.2 V, depending on the layer, so only the mean of many is a prediction. A state's shares are as the DFT code divides it among the atoms, and another division would give other shares.", "zero_of_the_shifts": "The blank only adds HfO₂ to HfO₂, which should shift nothing, yet its vacuum step lies 0.26 ± 0.05 V from that of the stack with no layer, for an unknown cause. So the zero of these shifts is unsure by about that much, and those from the blank were mostly more negative than the measured ones.", "threshold_shift_of_all_cells_V": {"mean": -0.383, "standard_error": 0.068, "cells": 124, "mean_from_the_stack_with_no_layer": -0.123}, "r2SCAN": {"vacuum_step_hafnia_less_silica_eV": -1.829, "slab_gap_eV": 2.021, "highest_filled_state_shares": {"O": 0.95, "Si": 0.0, "Hf": 0.04, "Ta": 0.0, "V": 0.01}, "lowest_empty_state_shares": {"O": 0.27, "Si": 0.01, "Hf": 0.02, "Ta": 0.0, "V": 0.71}, "threshold_shift_V": 0.189, "largest_force_left_eV_per_angstrom": 0.102, "dopants": {"Ta": {"effective_coordination_number": 4.64, "oxygen_bond_angstrom": 1.905, "share_of_its_oxygens_on_Si": 0.4, "share_of_its_oxygens_on_Hf": 0.4}, "V": {"effective_coordination_number": 3.69, "oxygen_bond_angstrom": 1.708, "share_of_its_oxygens_on_Si": 0.35, "share_of_its_oxygens_on_Hf": 0.39}}, "Si_O_Si_bridges": 41, "oxygens_on_one_Si": 14, "O_O_bonds": 0}, "HSE06_on_that_structure": {"vacuum_step_hafnia_less_silica_eV": -1.951, "slab_gap_eV": 3.221}, "structure_from_the_learned_potentials": {"cell_angstrom": [10.5, 10.5, 30.0], "elements": "O O Si O Si O Si O O O O Si O Si O O Si O O O O O O Si O O O O Si O O O Si Si Si O O Si O O Si O Si O O Si Si O O Si O Si Si O Si Si O O O O O O O O O O O Si O O Si Si O O Hf Hf O O O Hf Hf O O O O Hf Hf O Hf O Hf Hf O O O O O O O Hf Hf O O O O O O O O O Hf Hf O O O Hf Hf O O Hf O Hf O O O O Hf O Hf Hf O Hf Hf O O O O O Hf O Hf O O O O Ta V V O O Ta O O V O O O V O V O O O O O O O V O O O O", "tags": "0000110011101101010100000011000010000101101100111010111101000110010010101112212211121221222121112122111121111221121212222122211122211222121212211111111111111111111111111111", "positions_angstrom": [[2.664, 7.051, 7.546], [5.564, 3.476, 8.018], [6.219, 0.589, 7.048], [2.446, 10.055, 8.958], [4.077, 3.732, 11.975], [6.11, 10.392, 13.08], [6.163, 3.412, 6.517], [1.375, 8.033, 5.514], [0.419, 1.156, 14.844], [6.793, 6.843, 10.151], [9.572, 6.651, 14.559], [8.824, 4.387, 7.335], [5.045, 4.827, 12.679], [3.303, 1.427, 17.433], [7.292, 1.156, 8.16], [0.667, 5.845, 11.419], [5.41, 6.345, 6.024], [4.222, 7.258, 9.82], [6.736, 7.254, 5.714], [0.274, 10.279, 10.256], [0.376, 8.959, 7.765], [8.032, 5.595, 8.015], [9.531, 3.603, 8.576], [0.558, 3.048, 8.598], [3.46, 4.846, 8.596], [6.916, 9.828, 6.313], [6.198, 10.101, 17.031], [6.181, 1.308, 10.613], [0.179, 8.973, 6.167], [4.008, 6.889, 5.33], [3.392, 2.081, 8.618], [5.607, 4.732, 5.7], [1.008, 4.234, 11.522], [7.649, 8.38, 6.505], [3.836, 6.4, 8.473], [9.908, 4.815, 6.195], [5.872, 1.86, 6.051], [8.636, 7.92, 14.953], [5.21, 6.528, 7.622], [1.254, 7.903, 9.969], [9.6, 9.941, 11.336], [7.77, 8.082, 8.116], [5.6, 7.929, 10.436], [9.404, 6.728, 9.761], [9.162, 8.438, 5.868], [3.307, 0.58, 7.995], [7.974, 6.802, 9.059], [9.845, 8.34, 11.724], [8.307, 10.26, 10.407], [0.934, 4.253, 6.089], [2.524, 4.148, 12.087], [4.21, 3.451, 8.882], [6.973, 0.248, 9.665], [4.527, 1.537, 18.554], [1.06, 9.319, 9.202], [5.965, 8.798, 13.434], [0.987, 2.714, 5.468], [4.544, 3.543, 10.45], [1.383, 4.032, 7.619], [1.86, 5.415, 5.456], [4.829, 0.07, 7.744], [1.003, 3.321, 10.15], [6.028, 9.37, 9.764], [2.594, 0.757, 6.54], [7.766, 3.491, 6.536], [4.931, 8.769, 14.705], [0.278, 0.039, 5.66], [2.464, 6.873, 5.926], [5.494, 8.047, 12.07], [0.528, 1.597, 7.849], [0.05, 7.19, 10.777], [1.073, 1.298, 6.319], [9.101, 3.948, 15.645], [8.322, 1.351, 15.404], [9.6, 5.356, 20.4], [2.486, 8.728, 24.25], [1.016, 8.73, 22.856], [2.268, 10.433, 20.969], [8.987, 8.739, 22.649], [2.488, 1.726, 24.249], [6.244, 5.156, 20.331], [3.417, 5.204, 16.252], [5.257, 6.766, 21.068], [1.341, 10.479, 24.67], [7.949, 6.684, 20.496], [2.488, 5.224, 24.247], [10.404, 3.477, 23.134], [4.968, 3.762, 21.028], [7.741, 5.229, 24.234], [3.786, 6.976, 24.619], [5.15, 6.978, 23.144], [3.429, 1.38, 20.484], [3.784, 10.477, 24.625], [1.168, 4.547, 14.788], [1.175, 9.221, 18.695], [4.356, 2.298, 12.702], [8.987, 1.728, 22.652], [4.248, 9.424, 18.647], [1.019, 5.226, 22.851], [5.148, 10.478, 23.146], [3.049, 5.096, 20.578], [6.494, 3.792, 17.214], [5.08, 0.319, 20.935], [10.496, 7.082, 21.077], [3.733, 8.732, 22.664], [4.374, 5.338, 19.035], [9.926, 0.314, 17.349], [9.366, 3.307, 18.516], [6.079, 5.808, 15.175], [6.263, 8.729, 22.85], [5.152, 3.477, 23.143], [0.828, 3.06, 19.192], [10.18, 3.43, 21.025], [6.265, 1.726, 22.857], [3.161, 2.559, 16.267], [10.406, 6.978, 23.132], [1.499, 8.671, 20.652], [9.038, 6.981, 24.602], [6.595, 10.476, 24.668], [7.74, 8.729, 24.235], [8.991, 5.23, 22.649], [8.114, 2.697, 16.991], [1.34, 3.478, 24.67], [9.036, 10.481, 24.612], [3.737, 1.725, 22.663], [2.444, 3.16, 20.565], [8.563, 2.078, 20.337], [10.152, 9.675, 20.812], [7.742, 1.727, 24.24], [10.402, 10.481, 23.137], [3.785, 3.473, 24.619], [4.701, 7.608, 19.257], [6.074, 0.131, 19.156], [6.265, 5.229, 22.849], [6.596, 3.481, 24.665], [1.343, 6.975, 24.665], [2.853, 7.225, 20.19], [9.035, 3.48, 24.605], [8.271, 8.759, 20.749], [3.737, 5.224, 22.663], [5.309, 5.341, 16.941], [1.019, 1.729, 22.854], [6.597, 6.98, 24.663], [6.559, 6.246, 18.45], [7.446, 1.59, 18.637], [4.689, 9.245, 16.549], [10.263, 10.159, 18.767], [9.534, 0.46, 14.538], [9.541, 9.234, 15.078], [7.672, 0.19, 20.651], [9.743, 4.777, 14.17], [3.353, 0.084, 16.508], [3.943, 10.464, 11.472], [8.109, 7.218, 18.185], [10.424, 3.771, 12.636], [7.803, 3.982, 20.508], [9.459, 0.276, 12.71], [6.379, 4.695, 13.857], [7.38, 8.184, 13.963], [5.119, 0.88, 11.981], [6.322, 3.242, 14.485], [1.113, 5.088, 19.779], [2.105, 1.551, 18.527], [1.263, 4.003, 17.415], [8.031, 7.576, 16.502], [8.962, 8.729, 18.785], [10.312, 1.274, 19.699], [2.206, 4.049, 16.062], [4.671, 7.406, 17.171], [6.534, 8.635, 19.483], [9.286, 6.09, 18.353], [8.023, 4.901, 13.254]]}, "structure_after_r2SCAN": {"cell_angstrom": [10.5, 10.5, 30.0], "elements": "O O Si O Si O Si O O O O Si O Si O O Si O O O O O O Si O O O O Si O O O Si Si Si O O Si O O Si O Si O O Si Si O O Si O Si Si O Si Si O O O O O O O O O O O Si O O Si Si O O Hf Hf O O O Hf Hf O O O O Hf Hf O Hf O Hf Hf O O O O O O O Hf Hf O O O O O O O O O Hf Hf O O O Hf Hf O O Hf O Hf O O O O Hf O Hf Hf O Hf Hf O O O O O Hf O Hf O O O O Ta V V O O Ta O O V O O O V O V O O O O O O O V O O O O", "tags": "0000110011101101010100000011000010000101101100111010111101000110010010101112212211121221222121112122111121111221121212222122211122211222121212211111111111111111111111111111", "positions_angstrom": [[2.664, 7.051, 7.546], [5.564, 3.476, 8.018], [6.219, 0.589, 7.048], [2.446, 10.055, 8.958], [4.09, 3.698, 11.946], [6.152, 10.362, 13.052], [6.163, 3.412, 6.517], [1.375, 8.033, 5.514], [0.495, 1.156, 14.754], [6.792, 6.82, 10.113], [9.641, 6.579, 14.324], [8.824, 4.387, 7.335], [5.054, 4.806, 12.634], [3.4, 1.287, 17.134], [7.292, 1.156, 8.16], [0.632, 5.8, 11.445], [5.41, 6.345, 6.024], [4.212, 7.275, 9.8], [6.736, 7.254, 5.714], [0.291, 10.251, 10.236], [0.376, 8.959, 7.765], [8.032, 5.595, 8.015], [9.531, 3.603, 8.576], [0.558, 3.048, 8.598], [3.46, 4.846, 8.596], [6.916, 9.828, 6.313], [6.26, 9.905, 16.795], [6.196, 1.274, 10.623], [0.179, 8.973, 6.167], [4.008, 6.889, 5.33], [3.392, 2.081, 8.618], [5.607, 4.732, 5.7], [1.035, 4.193, 11.477], [7.649, 8.38, 6.505], [3.836, 6.4, 8.473], [9.908, 4.815, 6.195], [5.872, 1.86, 6.051], [8.736, 7.856, 14.75], [5.21, 6.528, 7.622], [1.265, 7.867, 9.96], [9.615, 9.908, 11.296], [7.77, 8.082, 8.116], [5.616, 7.926, 10.36], [9.416, 6.717, 9.753], [9.162, 8.438, 5.868], [3.307, 0.58, 7.995], [7.991, 6.799, 9.047], [9.858, 8.32, 11.708], [8.31, 10.218, 10.387], [0.934, 4.253, 6.089], [2.551, 4.15, 12.036], [4.21, 3.451, 8.882], [6.986, 0.235, 9.645], [4.627, 1.367, 18.258], [1.078, 9.288, 9.192], [6.046, 8.748, 13.317], [0.987, 2.714, 5.468], [4.581, 3.517, 10.436], [1.383, 4.032, 7.619], [1.86, 5.415, 5.456], [4.829, 0.07, 7.744], [1.059, 3.295, 10.114], [6.043, 9.361, 9.693], [2.594, 0.757, 6.54], [7.766, 3.491, 6.536], [4.994, 8.582, 14.535], [0.278, 0.039, 5.66], [2.464, 6.873, 5.926], [5.523, 8.036, 11.975], [0.528, 1.597, 7.849], [0.061, 7.16, 10.776], [1.073, 1.298, 6.319], [9.14, 3.89, 15.467], [8.351, 1.255, 15.23], [9.71, 5.176, 20.079], [2.593, 8.548, 23.942], [1.123, 8.551, 22.548], [2.355, 10.254, 20.698], [9.094, 8.559, 22.341], [2.595, 1.546, 23.941], [6.349, 4.959, 20.009], [3.501, 5.085, 15.921], [5.364, 6.559, 20.772], [1.448, 10.299, 24.362], [8.066, 6.519, 20.173], [2.594, 5.044, 23.939], [10.511, 3.297, 22.826], [5.07, 3.579, 20.72], [7.848, 5.05, 23.926], [3.892, 6.797, 24.311], [5.257, 6.798, 22.836], [3.516, 1.19, 20.182], [3.891, 10.297, 24.316], [1.211, 4.444, 14.574], [1.257, 9.061, 18.401], [4.32, 2.264, 12.68], [9.094, 1.548, 22.344], [4.294, 9.26, 18.424], [1.126, 5.047, 22.543], [5.255, 10.298, 22.838], [3.144, 4.915, 20.293], [6.555, 3.661, 17.105], [5.17, 0.145, 20.646], [10.608, 6.906, 20.772], [3.84, 8.552, 22.355], [4.45, 5.158, 18.742], [9.97, 0.209, 17.112], [9.474, 3.181, 18.279], [6.27, 5.728, 15.025], [6.37, 8.55, 22.542], [5.258, 3.297, 22.835], [0.937, 2.884, 18.907], [10.296, 3.26, 20.738], [6.372, 1.546, 22.549], [3.307, 2.44, 15.989], [10.513, 6.799, 22.824], [1.592, 8.492, 20.344], [9.145, 6.802, 24.294], [6.702, 10.296, 24.36], [7.847, 8.55, 23.927], [9.098, 5.05, 22.34], [8.176, 2.602, 16.788], [1.447, 3.298, 24.362], [9.143, 10.301, 24.304], [3.844, 1.545, 22.355], [2.541, 2.975, 20.286], [8.669, 1.909, 20.085], [10.25, 9.505, 20.513], [7.849, 1.547, 23.931], [10.509, 10.301, 22.828], [3.892, 3.294, 24.311], [4.776, 7.444, 19.007], [6.18, -0.026, 18.879], [6.372, 5.05, 22.541], [6.702, 3.302, 24.356], [1.45, 6.796, 24.357], [2.94, 7.033, 19.938], [9.142, 3.3, 24.297], [8.356, 8.594, 20.457], [3.844, 5.044, 22.355], [5.363, 5.178, 16.706], [1.126, 1.55, 22.546], [6.704, 6.8, 24.355], [6.641, 6.101, 18.175], [7.544, 1.439, 18.39], [4.723, 9.079, 16.35], [10.346, 10.004, 18.501], [9.631, 0.403, 14.448], [9.662, 9.151, 14.907], [7.768, 0.019, 20.377], [9.78, 4.698, 13.985], [3.41, -0.066, 16.239], [4.003, 10.409, 11.43], [8.192, 7.055, 17.934], [10.446, 3.61, 12.514], [7.911, 3.807, 20.236], [9.51, 0.27, 12.649], [6.457, 4.609, 13.709], [7.488, 8.142, 13.761], [5.135, 0.852, 11.983], [6.346, 3.166, 14.374], [1.216, 4.912, 19.478], [2.199, 1.383, 18.227], [1.405, 3.836, 17.148], [8.111, 7.485, 16.27], [9.068, 8.57, 18.514], [10.409, 1.11, 19.437], [2.304, 3.914, 15.772], [4.721, 7.231, 16.958], [6.625, 8.472, 19.206], [9.38, 5.93, 18.044], [8.074, 4.763, 13.045]]}, "run_times": ["melt and quench of 2 cells with the learned potential PET-MAD, 64 runs (172 atoms): 4,335 to 5,712 s each on 4 vCPUs (AMD EPYC).", "r²SCAN relaxation, 128 runs (172 atoms): 114 to 1,247 s each on 16 vCPUs (AMD EPYC, Intel Xeon).", "HSE06 single point, 4 runs (172 atoms): 740 to 2,369 s each on 16 vCPUs (AMD EPYC, Intel Xeon)."]}